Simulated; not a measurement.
{"formula": "DyMg2", "space_group": "P6_3/mmc", "property": "electron–phonon coupling and superconductivity", "method": {"name": "Harmonic phonons and their coupling to the electrons by linear response in r²SCAN, without spin–orbit coupling, and then the isotropic Eliashberg equations, with an assumed μ* of 0.13, the conventional value (arXiv:cond-mat/9604124), which we take at the phonons' root mean square energy", "program": "our DFT code", "known_error": "In our tests on 39 superconductors it gave 0.3 to 5.5 times the measured transition temperature, and typically 1.3 times, on 20 its λ was typically 1.5 times the value inferred from experiment, and a few metals that hardly superconduct, or don't, got transitions of up to 12 K, but no crystal in those tests has 4f moments."}, "notes": ["The mesh of phonons stands for a supercell 12 Å wide. The electrons' smearing of 0.4 eV, with which the phonons were calculated, can hide a weak charge-density wave. For the sums over the Fermi surface, the phonons and their coupling were interpolated onto a much denser mesh.", "The 4f moments of Dy, which would break the pairs and could remove any transition, are left out.", "Our own script gets the gap at 0 K, which is Δ and not 2Δ, from the isotropic transition by Mitrović's fit, the coherence length from that gap, and the penetration depth from λ and the plasma energy, as means over directions for a crystal without defects.", "The remaining notes are on the crystal's structure and ground state.", "Dy is calculated as trivalent, with its 4f electrons held in the core, so their moment and levels are left out. Its PAW file is pslibrary's, regenerated with an added f projector that was set by agreement with VASP."], "caution": "Some of these results are doubtful; see the notes after them.", "structure": {"cell": {"a": 6.037, "c": 9.792}, "sites": [["Dy", "4f", "1/3", "2/3", 0.0649], ["Mg", "2a", 0, 0, 0], ["Mg", "6h", 0.8291, 0.6582, 0.25]], "relaxed_in": "r²SCAN", "starting_structure": "a measured one from the Crystallography Open Database"}, "values": {"electron_phonon_coupling_lambda": 0.44, "lambda_by_the_element_that_moves": {"Dy": 0.3, "Mg": 0.14}, "three_lowest_branches_share_of_lambda_percent": 22, "most_strongly_coupled_share_of_the_zone_that_gives_half_of_lambda_percent": 48, "superconducting_temperature_without_4f_moments_K": 0.34, "superconducting_temperature_at_other_mu_star_without_4f_moments_K": {"0.10": 0.69, "0.16": 0.14}, "superconducting_temperature_anisotropic_without_4f_moments_K": 0.36, "superconducting_temperature_by_mcmillans_formula_without_4f_moments_K": 0.41, "superconducting_temperature_by_allen_and_dynes_formula_without_4f_moments_K": 0.41, "superconducting_gap_without_4f_moments_meV": 0.052, "london_penetration_depth_without_4f_moments_nm": 71, "coherence_length_without_4f_moments_nm": 980, "sommerfeld_coefficient_with_phonon_enhancement_mJ_per_K2_per_mol_of_formula_units": 8.9, "states_of_both_spins_at_fermi_level_per_eV_per_atom": 0.87, "plasma_energy_eV": 3.3, "root_mean_square_fermi_speed_1e6_m_per_s": 0.35, "coupling_weighted_logarithmic_mean_phonon_energy_meV": 10, "coupling_weighted_root_mean_square_phonon_energy_meV": 15, "lambda_times_mean_square_phonon_energy_meV2": 97, "phonon_energy_below_which_half_of_lambda_lies_meV": 8.4, "highest_phonon_energy_meV": 41}, "ground_state": {"method": "r²SCAN", "program": "our DFT code", "energy_above_hull_meV_per_atom": 0, "magnetic_order_without_4f_moments": "none"}, "notes_on_the_results": {"notes": ["The density of states is averaged over much less than 0.1 eV, and a mean over that range differs from it.", "The anisotropic transition temperature is from equations that let the gap vary over the Fermi surface, and follow the density of states away from the Fermi level. At a quarter of that temperature, the middle 90% of the states at the Fermi level have gaps of 0.045 to 0.065 meV, a spread of 37% of their mean. With a transition under 1 K, that spread is unsure, and isn't among the values.", "With an eighth of the points on the mesh for the Fermi surface, λ comes out within 1%, and the transition within 0.1 K. The full mesh's density of states is within 3% of the converged one. The phonons' own mesh wasn't refined."]}, "run_times": {"this_property": ["Our DFT code, r²SCAN single point, 2 runs (12 atoms): 5 s (48 k-points) and 26 s (320 k-points) on 4 vCPUs.", "Our DFT code, r²SCAN relaxation (12 atoms, 144 k-points, 4 steps): 14 s on 16 vCPUs (Intel Xeon).", "Our DFT code, r²SCAN DFPT electron–phonon coupling with its ground state, Boltzmann resistivity and Eliashberg equations (12 atoms, 6×6×6 k-mesh, 2×2×2 q-mesh, 14×14×14 fine k- and q-mesh): 28 min on 60 vCPUs (Intel Xeon).", "Together these used 28 vCPU-hours."]}}